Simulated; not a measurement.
{"formula": "ScZrAu2", "space_group": "Pm", "property": "plasma frequency and Fermi velocity", "method": {"name": "r²SCAN", "program": "The DFT code and BoltzTraP2 26.3.1", "known_error": "In our tests on 28 metals, its plasma frequencies missed the measured ones by 13% in the median and were mostly too high, most of all in the magnets Fe and FeSn, at 1.7 and 2.6 times the measured."}, "notes": ["BoltzTraP2 interpolated the bands from 699 irreducible k-points. The sums over the Fermi surface are at 300 K, without spin–orbit coupling. The plasma frequency is Drude's, unscreened. All electrons are taken to have one mean free path λ, which isn't calculated. Correlations that make electrons heavier are left out."], "structure": {"cell": {"a": 3.465, "b": 4.432, "c": 5.472, "beta": 106.01}, "sites": [["Sc", "1a", 0, 0, 0], ["Zr", "1b", 0.2691, 0.5, 0.5713], ["Au", "1a", 0.7173, 0, 0.4618], ["Au", "1b", 0.5456, 0.5, 0.1057]], "relaxed_in": "r²SCAN", "starting_structure": "a calculated one, made by putting other elements into a structure from the Materials Project or the Crystallography Open Database and relaxing it with the learned potential PET-OMat"}, "values": {"plasma_frequency_eV": 3.2, "rms_fermi_velocity_1e5_m_per_s": 3.52, "resistivity_times_mean_free_path_1e-16_ohm_m2": 18.3, "lowest_plasma_frequency_eV": 2.0, "highest_plasma_frequency_eV": 4.38, "resistivity_times_mean_free_path_along_best_axis_1e-16_ohm_m2": 10.1, "resistivity_times_mean_free_path_along_worst_axis_1e-16_ohm_m2": 39.2}, "ground_state": {"method": "r²SCAN", "program": "dft", "energy_above_hull_meV_per_atom": 12, "magnetic_order": "none"}, "notes_on_the_results": {"notes": ["The plasma frequency is 4.38 eV along a, 2.74 along b and 2.00 normal to the ab plane, with a root mean square of 3.20. On their own k-mesh, these sums have 0.64 states per eV and atom at the Fermi level.", "The resistivity times λ is 10.1 × 10⁻¹⁶ Ω m² along a, 25.4 along b and 39.2 normal to the ab plane, with a harmonic mean of 18.3."]}, "run_times": {"this_property": ["r²SCAN single point with band energies, 2 runs (4 atoms, 528 k-points): 21 s (bands at 264 k-points) and 28 s (bands at 320 k-points) on 4 vCPUs (AMD EPYC).", "r²SCAN single point with band energies (4 atoms, 528 k-points, bands at 699 k-points): 13 s on 16 vCPUs (AMD EPYC).", "BoltzTraP2, band interpolation and Boltzmann transport, 2 runs (4 atoms, 4 bands): 3 s (264 irreducible k-points) and 5 s (699 irreducible k-points) on 4 vCPUs (AMD EPYC).", "Together these used 7.3 vCPU-minutes."]}}